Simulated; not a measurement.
{"formula": "HgGa2Te3S", "space_group": "P1", "property": "electric field gradients and quadrupole couplings", "method": {"name": "r²SCAN+rVV10", "program": "dft", "known_error": "These runs use's own PAW data, which differ from the ground state's."}, "notes": ["The gradients are for atoms at rest. Vzz is the tensor's principal value of largest size. A coupling is the size of eQVzz/h, for the isotope's tabulated quadrupole moment Q (Stone, IAEA, INDC(NDS)-0833, 2021). A site's number counts its element's sites in the structure's order.", "Spin–orbit coupling is left out, which can move the gradients at and beside Hg and Te. In our tests it moved some heavy elements' by next to nothing, and Bi's in Bi₂Se₃ by over half.", "We haven't compared a gradient at Hg with measurement, so the known error doesn't cover it.", "The remaining notes are on the crystal's structure and ground state.", "Without spin–orbit coupling, a narrow gap in r²SCAN+rVV10 of a compound of Sb, Te, Hg or Tl can be too wide as well as too narrow.", "With spin–orbit coupling a gap in r²SCAN+rVV10 is usually too narrow, so it needn't be nearer the real one than the gap without."], "caution": "Some of these results are doubtful; see the notes after them.", "values": {"sites": {"Hg": {"Vzz_1e21_V_per_m2": 7.85, "asymmetry": 0.96, "Vzz_axis": "at 13° to its shortest bond (to S)", "isotope": "201Hg", "quadrupole_coupling_size_MHz": 73.4, "highest_NQR_line_MHz": 42.0}, "Ga1": {"Vzz_1e21_V_per_m2": -1.83, "asymmetry": 0.59, "isotope": "69Ga", "quadrupole_coupling_size_MHz": 7.58, "highest_NQR_line_MHz": 4.0}, "Ga2": {"Vzz_1e21_V_per_m2": 1.92, "asymmetry": 0.78, "isotope": "69Ga", "quadrupole_coupling_size_MHz": 7.96, "highest_NQR_line_MHz": 4.36}, "Te1": {"Vzz_1e21_V_per_m2": -26.1, "asymmetry": 0.41}, "Te2": {"Vzz_1e21_V_per_m2": -24.8, "asymmetry": 0.49}, "Te3": {"Vzz_1e21_V_per_m2": -26.0, "asymmetry": 0.38}, "S": {"Vzz_1e21_V_per_m2": -9.59, "asymmetry": 0.55, "isotope": "33S", "quadrupole_coupling_size_MHz": 16.1, "highest_NQR_line_MHz": 8.45}}}, "structure": {"cell": {"a": 6.001, "b": 6.067, "c": 7.026, "alpha": 115.07, "beta": 113.23, "gamma": 91.86}, "sites": [["Hg", "1a", 0, 0, 0], ["Ga", "1a", 0.5151, 0.5172, 0.9856], ["Ga", "1a", 0.7392, 0.2816, 0.514], ["Te", "1a", 0.1311, 0.1283, 0.7098], ["Te", "1a", 0.3893, 0.8642, 0.2782], ["Te", "1a", 0.8927, 0.4316, 0.2772], ["S", "1a", 0.6146, 0.6062, 0.7376]], "relaxed_in": "r²SCAN+rVV10", "starting_structure": "a calculated one from the Open Quantum Materials Database"}, "ground_state": {"method": "r²SCAN+rVV10", "program": "dft", "energy_above_hull_meV_per_atom": 33, "magnetic_order": "none"}, "notes_on_the_results": {"notes": ["Where the asymmetry is near 1, Vzz's sign and axis say little."]}, "run_times": {"this_property": ["r²SCAN+rVV10 single point with electric field gradients (7 atoms, 180 k-points): 30 s on 4 vCPUs (Intel Xeon)."]}}